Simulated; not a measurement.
{"formula": "GaSnBiTe", "space_group": "R3m", "property": "plasma frequency and Fermi velocity", "method": {"name": "r²SCAN+rVV10", "program": "The DFT code and BoltzTraP2 26.3.1", "known_error": "In our tests on 28 metals, its plasma frequencies missed the measured ones by 13% in the median and were mostly too high, most of all in the magnets Fe and FeSn, at 1.7 and 2.6 times the measured."}, "notes": ["BoltzTraP2 interpolated the bands from 1248 irreducible k-points. The sums over the Fermi surface are at 300 K, without spin–orbit coupling. The plasma frequency is Drude's, unscreened. All electrons are taken to have one mean free path λ, which isn't calculated. Correlations that make electrons heavier are left out."], "caution": "Some of these results are doubtful; see the notes after them.", "values": {"plasma_frequency_eV": 0.57, "rms_fermi_velocity_1e5_m_per_s": 3.22, "resistivity_times_mean_free_path_1e-16_ohm_m2": 504, "lowest_plasma_frequency_eV": 0.51, "highest_plasma_frequency_eV": 0.68, "resistivity_times_mean_free_path_along_best_axis_1e-16_ohm_m2": 365, "resistivity_times_mean_free_path_along_worst_axis_1e-16_ohm_m2": 622}, "structure": {"cell": {"a": 4.295, "c": 25.515}, "sites": [["Ga", "3a", 0, 0, 0], ["Sn", "3a", 0, 0, 0.1021], ["Bi", "3a", 0, 0, 0.8254], ["Te", "3a", 0, 0, 0.2878]], "relaxed_in": "r²SCAN+rVV10", "starting_structure": "a calculated one from the Alexandria database"}, "ground_state": {"method": "r²SCAN+rVV10", "program": "dft", "energy_above_hull_meV_per_atom": 78, "magnetic_order": "none"}, "notes_on_the_results": {"notes": ["The plasma frequency is 0.51 eV in the ab plane and 0.68 along c, with a root mean square of 0.57. On their own k-mesh, these sums have 0.041 states per eV and atom at the Fermi level.", "The resistivity times λ is 622 × 10⁻¹⁶ Ω m² in the ab plane and 365 along c, with a harmonic mean of 504.", "In this method it has few carriers, whose number rests on a slight overlap of the bands, so these figures are only rough.", "The remaining notes are on the crystal's structure and ground state.", "The ground state's bands, in r²SCAN+rVV10, touch or overlap only slightly, and that functional can close a real gap.", "Spin–orbit coupling takes the ground state's density of states at the Fermi level from 0.04 to 0.11 per eV per atom."]}, "run_times": {"this_property": ["r²SCAN+rVV10 single point with band energies, 2 runs (4 atoms, 196 k-points): 12 s (bands at 66 k-points) and 18 s (bands at 169 k-points) on 4 vCPUs (AMD EPYC).", "r²SCAN+rVV10 single point with band energies, 5 runs (4 atoms, 196 k-points): from 9 s (bands at 320 k-points) to 33 s (bands at 1,248 k-points) on 16 vCPUs, summing to 70 s.", "BoltzTraP2, band interpolation and Boltzmann transport, 4 runs (4 atoms): from 3 s (4 bands, 66 irreducible k-points) to 10 s (4 bands, 1,248 irreducible k-points) on 4 vCPUs (AMD EPYC), summing to 21 s.", "Together these used 22 vCPU-minutes."]}}